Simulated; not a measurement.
{"formula": "C10H13NO", "space_group": "P1", "property": "refractive index and optical absorption", "method": {"name": "r²SCAN+rVV10 by independent particles, moved to HSE06's gap, without excitons, local fields, phonons or spin–orbit coupling", "program": "dft", "known_error": "In our tests on three crystals of molecules or rare-gas atoms the refractive index was 6 to 9% too high, partly because their relaxed cells are denser than the measured ones."}, "notes": ["Local fields, which are strong in a molecule or a molecular ion, would lower the index most along its bonds, and can halve the birefringence, though they hardly changed a carbonate's.", "The onsets rest on HSE06's gap, which is too narrow in such crystals, and leave out excitons, which lower a real edge and so take back much of that error, or reverse it. In our two tests, that gap lay 0.3 and 0.4 eV above the measured edge of absorption.", "The remaining notes are on the crystal's structure and ground state.", "In a crystal of molecules, the gap in r²SCAN+rVV10 was typically 35 to 45% narrower than by G₀W₀ in our tests."], "values": {"refractive_index_at_long_wavelengths": 1.69, "electronic_permittivity": 2.86, "refractive_index_at_589_nm": 1.72, "refractive_index_at_589_nm_by_polarisation": {"at 25° from c": 1.62, "at 8° from a": 1.76, "at 14° from b": 1.78}, "birefringence_at_long_wavelengths": 0.135, "birefringence_at_589_nm": 0.154, "abbe_number": 31, "onset_of_direct_absorption_at_1_per_μm_eV": 5.23, "onset_above_band_gap_eV": 0.06, "onset_of_direct_absorption_at_10_per_μm_eV": 5.49, "direct_absorption_at_589_nm_per_μm": 0, "efficiency_of_an_ideal_solar_cell_0.5_μm_thick_by_direct_absorption_percent": 0.0}, "structure": {"cell": {"a": 5.194, "b": 9.316, "c": 9.653, "alpha": 94.76, "beta": 104.43, "gamma": 105.5}, "sites": [["C", "1a", 0, 0, 0], ["C", "1a", -0.0077, 0.143, 0.3704], ["C", "1a", 0.0304, 0.1455, 0.9366], ["C", "1a", 0.0888, 0.4237, 0.2757], ["C", "1a", 0.1437, 0.5744, 0.2218], ["C", "1a", 0.2581, 0.2454, 0.4136], ["C", "1a", 0.2777, 0.7012, 0.3514], ["C", "1a", 0.3059, 0.3847, 0.3667], ["C", "1a", 0.3315, 0.5834, 0.121], ["C", "1a", 0.3919, 0.7319, 0.0634], ["C", "1a", 0.6054, 0.0326, 0.7149], ["C", "1a", 0.6636, 0.4127, 0.831], ["C", "1a", 0.7039, 0.5515, 0.7828], ["C", "1a", 0.754, 0.1591, 0.8441], ["C", "1a", 0.7748, 0.1812, 0.2809], ["C", "1a", 0.7931, 0.3096, 0.79], ["C", "1a", 0.8228, 0.3204, 0.2334], ["C", "1a", 0.8758, 0.5899, 0.6937], ["C", "1a", 0.9635, 0.3488, 0.6992], ["C", "1a", 1.005, 0.4877, 0.6517], ["H", "1a", 0.0656, 0.2708, 0.6644], ["H", "1a", 0.1169, 0.2416, 0.0249], ["H", "1a", 0.1388, 0.5155, 0.5816], ["H", "1a", 0.1792, 0.1572, 0.8724], ["H", "1a", 0.2003, -0.0027, 0.0676], ["H", "1a", 0.2006, 0.7471, -0.0027], ["H", "1a", 0.1919, 0.8402, 0.497], ["H", "1a", 0.2294, 0.4901, 0.0307], ["H", "1a", 0.4291, 0.2177, 0.4848], ["H", "1a", 0.4911, 0.8274, 0.1517], ["H", "1a", 0.532, 0.7353, -0.0044], ["H", "1a", 0.5135, 0.4642, 0.4026], ["H", "1a", 0.525, 0.5647, 0.1808], ["H", "1a", 0.5284, 0.3838, 0.9004], ["H", "1a", 0.5659, 0.1032, 0.249], ["H", "1a", 0.5974, 0.6289, 0.8135], ["H", "1a", 0.6105, 0.1509, 0.9111], ["H", "1a", 0.6512, 0.3491, 0.1637], ["H", "1a", 0.6713, 0.8913, 0.5624], ["H", "1a", 0.8585, 0.9902, 0.0677], ["H", "1a", 0.9076, 0.6982, 0.6566], ["H", "1a", 0.8986, 0.7228, 0.3664], ["H", "1a", 0.9206, 0.901, 0.9153], ["H", "1a", 0.9738, 0.0057, 0.6893], ["H", "1a", 0.9443, 0.5871, 0.1618], ["H", "1a", 0.9546, 0.0344, 0.407], ["O", "1a", 0.3463, 0.9913, 0.6686], ["O", "1a", 0.5349, 0.7448, 0.4045], ["N", "1a", 0.1091, 0.7599, 0.4058], ["N", "1a", 0.7629, 0.973, 0.6525]], "relaxed_in": "r²SCAN+rVV10", "starting_structure": "a measured one from the Crystallography Open Database"}, "ground_state": {"method": "r²SCAN+rVV10", "program": "dft", "energy_above_hull_meV_per_atom": 106, "magnetic_order": "none"}, "notes_on_the_results": {"notes": ["Every transition is moved up by 0.89 eV, which makes the least direct gap 5.23 eV, as in HSE06. The band gap in HSE06 is 5.17 eV, and without phonons nothing is absorbed between the two.", "The transition across r²SCAN+rVV10's least direct gap, at Γ, is weak: its Kane energy 2|p|²/m is 0.11 eV, as a mean over polarisations. The first transition at that point whose mean Kane energy is 1 eV or more lies 0.59 eV higher.", "Some polarisation reaches 1 per μm at 5.23 eV, and at 5.46 eV all of them do, a spread of 0.23 eV. The first polarisation lies at 10° from a and the last at 27° from c, 86° apart.", "Up to 12 eV, the mean ε₂, smoothed by 0.1 eV, has peaks of 4.4 at 6.2 eV and 1.2 at 7.4 eV.", "The remaining notes are on the crystal's structure and ground state.", "Its volume ends 6% smaller than in the measured structure from which it began. The calculation leaves out thermal and zero-point expansion."]}, "run_times": {"this_property": ["HSE06 single point with band energies (50 atoms, 16 k-points, bands at 7 k-points): 25 s on 16 vCPUs (AMD EPYC).", "r²SCAN+rVV10 single point with independent-particle optics (50 atoms, 48 k-points, 12-point k-mesh for the optics, 176 bands, k·p interpolation between the k-points): 28 s on 16 vCPUs (AMD EPYC).", "r²SCAN+rVV10 single point with independent-particle optics (50 atoms, 48 k-points, 1 k-point for the optics, 73 empty bands): 36 s on 16 vCPUs (AMD EPYC).", "Together these used 24 vCPU-minutes."]}}